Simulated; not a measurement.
{"formula": "Li3ScCd4", "space_group": "P4/mmm", "property": "magnetic ground state among collinear orders", "method": {"name": "r²SCAN", "program": "dft", "known_error": "On metals with no moment on V to Ni or in an f shell in our tests, it told rightly whether a magnet has a net moment or is an antiferromagnet in 4 of 7, gave moments to 7 of 18 that have no magnetic order, and made weak magnets' moments several times too large. Its competing phases and elements may have used any of our builds. Put on one zero, their energies agreed within 0.13 meV per atom in nine of ten, but about one magnetic run in fifty ended in another state."}, "notes": ["The moments are spins alone, and a site's is that within a sphere whose radius is about 0.4 of its atom's shortest bond.", "The polarisation is averaged over about 0.1 eV."], "caution": "Some of these results are doubtful; see the notes after them.", "values": {"magnetic_order": "ferromagnetic", "kind_of_order_is_decided_in_this_method": false, "net_moment_μB_per_formula_unit": 0.42, "magnetisation_T": 0.032, "site_moments_μB": {"Sc": 0.27}, "spin_polarisation_at_fermi_level_percent": 15, "list_of_orders": [{"order": "spins opposed in all of the Sc–Sc pairs at 13.92 Å", "energy_meV_per_magnetic_atom": -0.8}, {"order": "parallel spins", "energy_meV_per_magnetic_atom": 0}, {"order": "no moments", "energy_meV_per_magnetic_atom": 3.9}]}, "structure": {"cell": {"a": 3.29, "c": 13.916}, "sites": [["Li", "1a", 0, 0, 0], ["Li", "2g", 0, 0, 0.2379], ["Sc", "1b", 0, 0, 0.5], ["Cd", "2h", 0.5, 0.5, 0.119], ["Cd", "2h", 0.5, 0.5, 0.3556]], "relaxed_in": "r²SCAN", "starting_structure": "a calculated one from the Alexandria database"}, "ground_state": {"method": "r²SCAN", "program": "dft", "energy_above_hull_meV_per_atom": 21}, "notes_on_the_results": {"notes": ["By their coarse meshes of k-points, the list's energies can be several meV off.", "The magnetic order is undecided, since the lowest states are too close to rank with confidence. One of them has opposed spins and no net moment, and the values are for another. DFT often gives a metal weak moments that the real one lacks, so this one's may not be real.", "This is the lowest state found from seven collinear starts. The list's distances and energies, per Sc, are from rougher runs with fewer k-points, on the structure relaxed from parallel spins. With the full k-points, and relaxed only where that promised a gain, the best other state lies 0.6 meV per Sc higher."]}}